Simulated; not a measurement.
{"formula": "BaCa(CO3)2", "space_group": "P321", "property": "second-order optical susceptibility", "method": {"name": "r²SCAN perturbation theory to third order, for the electrons at low frequency with the ions held", "program": "The DFT code, with our own scripts for the figures over directions", "known_error": "In our tests on 17 crystals with gaps over 1.5 eV in r²SCAN, a main entry was typically 15% from the one measured with infrared light and at worst 3 times it, in NaNO₂, and small entries were far rougher."}, "notes": ["The response has local fields but no excitons, and keeps r²SCAN's own gap, which is about 4.8 eV on its k-mesh, though a mesh can miss the band edges.", "d is half of χ⁽²⁾, in Voigt's notation with x along a and z along c. Symmetry, and Kleinman's at low frequency, gives the entries that aren't listed, and all change sign in the inverted crystal.", "A powder's d is Kurtz and Perry's root mean square over orientations, which ignores phase matching. The largest d is a size, without its sign.", "Miller's ratio is the powder's d over the cube of the mean linear susceptibility.", "The remaining notes are on the crystal's structure and ground state.", "The gap in r²SCAN is typically 20 to 30% too narrow, by our tests."], "structure": {"cell": {"a": 8.69, "c": 6.125}, "sites": [["Ba", "3e", 0.3122, 0, 0], ["Ca", "3f", 0.6387, 0, 0.5], ["C", "2c", 0, 0, 0.2656], ["C", "2d", "1/3", "2/3", 0.1833], ["C", "2d", "1/3", "2/3", 0.6439], ["O", "6g", 0.0051, 0.8547, 0.2593], ["O", "6g", 0.1791, 0.6539, 0.1807], ["O", "6g", 0.1902, 0.5139, 0.6401]], "relaxed_in": "r²SCAN", "starting_structure": "a measured one from the Crystallography Open Database"}, "values": {"powder_d_pm_per_V": 0.41, "largest_d_with_pump_and_harmonic_polarised_alike_pm_per_V": 0.6, "light_polarised_for_that_d": "along a", "d_pm_per_V": {"d11": -0.6}, "refractive_indices_for_light_polarised": {"across c": 1.689, "along c": 1.542}, "miller_ratio_pm_per_V": 0.085}, "measured": ["Measured: refractive index 1.672 (paralstonite, at 589 nm, in the basal plane).", "Measured: refractive index 1.527 (paralstonite, at 589 nm, along c)."], "ground_state": {"method": "r²SCAN", "program": "dft", "energy_above_hull_meV_per_atom": 0, "magnetic_order": "none"}, "run_times": {"this_property": ["r²SCAN DFPT Raman tensors and χ⁽²⁾ with their ground state (30 atoms, 12 k-points, 36-point k-mesh for the density and further k-points of its own for the field's response): 69 s on 16 vCPUs (AMD EPYC)."]}}